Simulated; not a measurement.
{"formula": "SrPd2Sb2", "space_group": "P2_1/m", "property": "optical response and colour of a metal", "method": {"name": "r²SCAN", "program": "dft", "known_error": "In our tests on 21 metals, its reflectance near 633 nm missed the measured one by 4 percentage points in the median, but by 19 to 28 in copper, TiN and AuAl₂, and in an earlier test by 38 in VN."}, "notes": ["The spectrum is that of independent particles, without local fields or spin–orbit coupling. The free electrons' damping isn't calculated, but taken as 0.1 eV. The transitions between bands are smeared by 0.1 eV, and their lifetimes, which would smooth peaks and dips, are left out.", "A reflectance is a flat surface's at normal incidence, and the colour is that of its mirror reflection in daylight. They and ε are means over polarisations. The film is free-standing and has that mean ε, and the sunlight is AM1.5G. The sphere is far smaller than the wavelength, and a value for a range is a mean over photon energy. The dip is the lowest clear local minimum from 390 to 750 nm, and its place is only rough.", "The lowest plasmon is taken as the first energy at which ε₁ rises through zero with an ε₂ under 2, or under 5 if that zero is sharp. The strongest peak of energy loss can lie far higher. Over 8 eV ε₁ often grazes zero, so the plasmon can be many eV wide, and another zero could have counted. Its energy hasn't been tested against measurement."], "values": {"unscreened_plasma_energy_of_free_electrons_eV": 4.01, "least_unscreened_plasma_energy_over_polarisations_eV": 2.41, "polarisation_of_plasmon_and_onset": "in the direction in which the crystal conducts best", "lowest_plasmon_eV": 13.37, "interband_onset_eV": null, "reflectance_percent": {"450 nm": 21, "550 nm": 52, "633 nm": 61, "650 nm": 62}, "permittivity_at_633_nm": {"ε1": -6.7, "ε2": 8.0}, "dip_in_reflectance": {"wavelength_nm": 460, "reflectance_percent": 21}, "interband_ε2": {"0.5 eV": 87, "0.75 eV": 44, "1 eV": 31, "1.25 eV": 21, "1.5 eV": 13, "2 eV": 7.4, "3 eV": 6.6, "5 eV": 7.2}, "plasmonic_quality_−ε1/ε2_at_633_nm": 0.83, "colour_CIELAB": {"L*": 76, "a*": 3, "b*": 34, "C*": 34}, "sunlight_absorbed_by_an_opaque_piece_percent": 39, "daylight_through_a_10_nm_film_percent": 56, "width_of_hyperbolic_range_eV": 0.0, "absorption_of_a_small_sphere_in_water_um2_per_um3": {"400 to 700 nm": 30, "700 to 1350 nm": 6.0}, "mean_interband_ε2_from_800_to_2500_nm": 35}, "structure": {"cell": {"a": 4.692, "b": 4.673, "c": 10.708, "beta": 90.86}, "sites": [["Sr", "2e", 0.2473, 0.25, 0.2416], ["Pd", "2e", 0.2494, 0.25, 0.6273], ["Pd", "2e", 0.7745, 0.25, 0.0002], ["Sb", "2e", 0.2647, 0.25, 0.8744], ["Sb", "2e", 0.7474, 0.25, 0.5005]], "relaxed_in": "r²SCAN", "starting_structure": "a calculated one from the Alexandria database"}, "ground_state": {"method": "r²SCAN", "program": "dft", "energy_above_hull_meV_per_atom": 0, "magnetic_order": "none"}, "notes_on_the_results": {"notes": ["The free electrons' plasma energy is 4.01 eV (4.6 along a, 4.6 along b and 2.4 along c). The plasmon is given for light polarised in the direction in which the crystal conducts best. That polarisation's ε₁ first rises through zero at 2.54 eV, but with an ε₂ of 4.7 that is too damped to count as a plasmon. With such a loss a zero counts only if its width is under a fifth of its energy, and this one's width is 0.95 eV. The lowest zero that is sharp, or has little loss, is the plasmon at 13.37 eV.", "Up to 8 eV, the mean ε₂ of the transitions between bands has a local peak of 8.7 at 3.4 eV. For light polarised in the direction in which the crystal conducts best, the ε₂ of the transitions between bands is already over 1 at 0.3 eV, the lowest energy that is looked at, so no onset is given. A clear window, in which it stays under 1 just above the plasmon, is looked for only where the plasmon lies under 5 eV.", "At 633 nm, depending on the polarisation, the reflectance runs from 59 to 63%, a contrast of 4 points.", "Between 0.5 and 5 eV, a small sphere of it in water absorbs with its most prominent peak at 2.33 eV, where its cross-section for each volume is 52 μm² per μm³ and ε is −2.9 + 4.5i for the polarisation that absorbs most. The sphere's plasmon needs ε₁ near −3.5 and a small ε₂.", "From 6.31 eV to 7.40 eV, ε₁ is negative for one polarisation and positive for another, and that is the widest of several such stretches. But to count as hyperbolic it has to be larger in size than ε₂ in both, and no such range is 0.05 eV wide. Within that stretch it comes nearest at 7.25 eV, where ε is −0.99 + 5.5i along b and 1.1 + 5.7i along c."]}, "run_times": {"this_property": ["r²SCAN single point with independent-particle optics (10 atoms, 252 k-points, 126-point k-mesh for the optics, 174 bands, k·p interpolation between the k-points): 4.2 min on 4 vCPUs (Intel Xeon)."]}}